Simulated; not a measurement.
{"formula": "LiCdNbO4", "space_group": "Cmcm", "property": "relaxed structure and formation energy", "method": {"name": "r²SCAN", "program": "dft", "known_error": "On oxides and halides in our tests, it missed measured formation enthalpies by 0.07 eV per atom and volumes by 1% on average. Its competing phases and elements may have used any of our builds. Put on one zero, their energies agreed within 0.13 meV per atom in nine of ten, but about one magnetic run in fifty ended in another state."}, "notes": ["A learned potential took the relaxation's first steps, and DFT finished it. No distortion of lower symmetry was looked for, except any that an order of spins or orbitals brings, so the crystal may be unstable against one.", "The hull is built from a list of measured and predicted phases of these elements, in the same method. Most of those were relaxed by a learned potential and then loosely by DFT, which in a few left the potential's cell as it was.", "In our tests the cohesive energies of 22 transition metals missed by 0.4 eV per atom on average, and a compound carries its elements' errors in proportion.", "A label such as O1 counts that element's sites, in the structure's order.", "The formation energy is relative to bcc Li, hcp Cd, bcc Nb and O₂ molecules.", "Our list of phases has no other structure of this formula, so none was compared.", "In a wide-gap oxide of Ti, V, Nb, Ta, Mo or W, the gap in r²SCAN is typically 0 to 15% below the measured edge of absorption, by our tests."], "structure": {"cell": {"a": 6.154, "b": 9.178, "c": 6.535}, "sites": [["Li", "4c", 0, 0.3378, 0.25], ["Cd", "4a", 0, 0, 0], ["Nb", "4c", 0, 0.6434, 0.25], ["O", "8f", 0, 0.2468, 0.5151], ["O", "8g", 0.2311, 0.5104, 0.25]], "relaxed_in": "r²SCAN", "before_relaxation": {"source": "a calculated one from the Alexandria database", "space_group": "Cmcm", "cell": {"a": 6.25, "b": 9.326, "c": 6.657}, "sites": [["Li", "4c", 0, 0.3384, 0.25], ["Cd", "4a", 0, 0, 0], ["Nb", "4c", 0, 0.6433, 0.25], ["O", "8f", 0, 0.247, 0.5161], ["O", "8g", 0.232, 0.5109, 0.25]]}}, "values": {"formation_energy_eV_per_atom": -2.301, "energy_above_hull_meV_per_atom": 59, "cohesive_energy_eV_per_atom": 5.22, "band_gap_eV": 4.04, "gap_is_direct": false, "least_direct_gap_eV": 4.36, "density_g_per_cm3": 4.97, "volume_Å3_per_atom": 13.18, "magnetic_order": "none", "dimensions_of_bonding": 3, "is_polar": false, "nearest_neighbours_Å": {"Nb–O": 1.84, "Li–O": 1.92, "Cd–O": 2.27}, "neighbours": {"Li": "4 O (2 at 1.92 and 2 at 2.13 Å) [LiO₄, with angles of 84, 109 and 129°]", "Cd": "6 O (2 at 2.27 and 4 at 2.33 Å) [CdO₆ octahedron]", "Nb": "4 O (2 at 1.84 and 2 at 1.87 Å) [NbO₄ tetrahedron, angles 99 to 113°]", "O1": "1 Nb at 1.84 Å, 1 Li at 1.92 Å and 1 Cd at 2.27 Å", "O2": "1 Nb at 1.87 Å, 1 Li at 2.13 Å and 2 Cd at 2.33 Å"}, "shortest_distances_of_other_pairs_Å": {"Li–Nb": 2.8, "Cd–Cd": 3.27, "Li–Cd": 3.5, "Cd–Nb": 3.66}, "lowest_mixture_of_other_formulas": [{"formula": "Cd4Nb2O9", "space_group": "P-3c1", "share_of_atoms": 0.476, "formation_energy_eV_per_atom": -2.071, "structure_is_from": "Alexandria"}, {"formula": "Li3NbO4", "space_group": "I-43m", "share_of_atoms": 0.381, "formation_energy_eV_per_atom": -2.628, "structure_is_from": "the Materials Project"}, {"formula": "CdNb2O6", "space_group": "Pbcn", "share_of_atoms": 0.143, "formation_energy_eV_per_atom": -2.608, "structure_is_from": "the Materials Project"}], "energy_above_that_mixture_meV_per_atom": 59}, "notes_on_the_results": {"notes": ["Through its 4 O, Li shares an edge with 1 Nb, and corners with 6 Cd and 2 Nb. Through its 6 O, Cd shares edges with 2 Cd, and corners with 6 Li and 6 Nb. Through its 4 O, Nb shares an edge with 1 Li, and corners with 2 Li and 6 Cd.", "No moments survive from a start with parallel spins.", "The band gap is indirect, from the zone-boundary point k = (0, 1, 0) to Γ. The least direct gap lies at Γ. Here k is in the reciprocal axes of the conventional cell."]}, "run_times": {"relaxation_and_ground_state": ["The learned potential PET-MAD, first guess at the structure, which DFT may not use (14 atoms): 10 s on 4 vCPUs (AMD EPYC).", "r²SCAN single point, 2 runs (14 atoms): 9 s (192 k-points) and 12 s (48 k-points, spin-polarised) on 4 vCPUs.", "r²SCAN relaxation (14 atoms, 48 k-points, 6 steps): 13 s on 4 vCPUs (Intel Xeon).", "r²SCAN single point with band energies, 2 runs (14 atoms, 48 k-points): 6 s (bands at 22 k-points) and 12 s (bands at 76 k-points) on 4 vCPUs (AMD EPYC).", "Together these used 4.1 vCPU-minutes."]}}